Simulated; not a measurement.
{"formula": "Hf3Co5B2", "space_group": "P4/mbm", "property": "electric field gradients and quadrupole couplings", "method": {"name": "r²SCAN", "program": "dft", "known_error": "In our tests on 74 crystals, none a known magnet or with a U, 83 quadrupole couplings lay typically 10% from the measured ones, but small ones can be far off, and in four salts with nearly degenerate d orbitals Fe's Mössbauer splittings were mostly 1.6 to 3 times too large."}, "notes": ["The gradients are for atoms at rest. Vzz is the tensor's principal value of largest size. A coupling is the size of eQVzz/h, for the isotope's tabulated quadrupole moment Q (Stone, IAEA, INDC(NDS)-0833, 2021). A site's number counts its element's sites in the structure's order.", "Spin–orbit coupling is left out, which can move the gradients at and beside Hf. In our tests it moved some heavy elements' by next to nothing, and Bi's in Bi₂Se₃ by over half.", "The remaining notes are on the crystal's structure and ground state.", "r²SCAN puts the magnetic metals Cr, Fe and Co too low in energy beside many of their compounds, so one that has been made can seem unstable, most of all where that element is among its competing phases.", "r²SCAN can give a metal moments that are too large, or that the real one lacks, and can choose the wrong order."], "caution": "The crystal's structure or ground state is in some doubt; see the notes after the results.", "values": {"sites": {"Hf1": {"Vzz_1e21_V_per_m2": -7.91, "asymmetry": 0.69, "isotope": "177Hf", "quadrupole_coupling_size_MHz": 645, "highest_NQR_line_MHz": 131}, "Hf2": {"Vzz_1e21_V_per_m2": -5.25, "asymmetry": 0.64, "isotope": "177Hf", "quadrupole_coupling_size_MHz": 428, "highest_NQR_line_MHz": 87.8}, "Co1": {"Vzz_1e21_V_per_m2": 2.44, "asymmetry": 0.62, "isotope": "59Co", "quadrupole_coupling_size_MHz": 24.7, "highest_NQR_line_MHz": 5.09}, "Co2": {"Vzz_1e21_V_per_m2": 3.93, "asymmetry": 0.25, "isotope": "59Co", "quadrupole_coupling_size_MHz": 39.9, "highest_NQR_line_MHz": 8.51}, "B": {"Vzz_1e21_V_per_m2": -0.28, "asymmetry": 0.37, "Vzz_axis": "along c", "isotope": "11B", "quadrupole_coupling_size_MHz": 0.27, "highest_NQR_line_MHz": 0.138}}}, "structure": {"cell": {"a": 8.866, "c": 3.103}, "sites": [["Hf", "2a", 0, 0, 0], ["Hf", "4g", 0.1751, 0.6751, 0], ["Co", "2c", 0, 0.5, 0.5], ["Co", "8j", 0.0687, 0.2293, 0.5], ["B", "4g", 0.3844, 0.8844, 0]], "relaxed_in": "r²SCAN", "starting_structure": "a calculated one from the Alexandria database"}, "ground_state": {"method": "r²SCAN", "program": "dft", "energy_above_hull_meV_per_atom": 24, "magnetic_order": "antiferromagnetic", "kind_of_order_is_decided_in_this_method": false}, "notes_on_the_results": {"notes": ["By Löwdin's projections, B's p orbital along the axis of Vzz holds 0.95 electrons, and the two across it 0.96 each on average. These counts move charge from anions to cations, so they compare only between sites with like neighbours, and to about 0.03 electron. In our tests an imbalance of under 0.2 electron followed the gradient poorly.", "At Hf1, Hf2, Co1 and Co2, a coarser mesh of k-points may change the gradient by up to a quarter, or by 0.04 × 10²¹ V/m² where it is small.", "The gradients are those of the magnetic state, whose order, uneven filling of the orbitals or slight distortion can give a site a gradient or an asymmetry that the structure's symmetry forbids. Where it makes a site's atoms differ, the largest is given. Vzz runs from −0.28 to −0.25 at B, from −5.25 to −4.95 at Hf2 and from +2.34 to +2.44 at Co1. An NQR line leaves out the hyperfine field of that order, which would split it.", "The remaining notes are on the crystal's structure and ground state.", "The magnetic order is undecided, since the lowest states are too close to rank with confidence.", "In its magnetic order, a distortion strains the crystal by up to 1.1% and shifts atoms by up to 0.02 Å, which is averaged out in the structure that is given."]}, "run_times": {"this_property": ["r²SCAN single point with electric field gradients, 2 runs (40 atoms, spin-polarised): 8.7 min (126 k-points) and 8.8 min (198 k-points) on 16 vCPUs (Intel Xeon).", "r²SCAN single point (40 atoms, 176 k-points, spin-polarised): 17 min on 16 vCPUs (Intel Xeon).", "Together these used 9.3 vCPU-hours."]}}